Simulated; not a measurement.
{"property": "adsorption energy", "adsorbate": "O3", "adsorbate_name": "ozone", "adsorbate_formula": "O3", "surface": "bare Re(0001)", "series": ["Adsorption of oxidants on bare Re(0001), changing the oxidant", "Adsorption of O3 on the close-packed faces of bare metals, changing the metal"], "definition": "The energy of the slab with one adsorbate, less those of the relaxed clean slab and the free adsorbate, so that a negative one means binding. It has no zero-point, thermal or spin–orbit term.", "method": "Plane-wave PAW DFT, with a dipole correction and Gaussian smearing of 0.2 eV, extrapolated to none. r²SCAN+rVV10 relaxed the slabs at a cutoff of 570 eV with a shifted 2×2 mesh, and their energies are single points with a Γ-centred 3×3 mesh. rev-vdW-DF2 and vdW-DF2 each relaxed the lowest structure and its references again, with no search of its own (so a looser form may be lower in it) and with the slab scaled to its own lattice, at 510 eV (570 for vdW-DF2). The free adsorbate is in a box, at Γ with 0.01 eV of smearing. The DFT code's cutoffs are the middle of a smooth edge, and its single points have its search for lower electronic states. The slab's runs have no spin.", "slab": "The slab was cut from the bulk crystal, with 4 atomic layers. The lowest 2 are held at the bulk's places. Its cell has 64 Re, and one adsorbate on one side, which is 0.95 per nm².", "search": "The learned potential PET-MAD with D3 and another learned potential proposed poses from 208 starts and 24 further moves. DFT took a few steps in 7 trials, and went on to relax 3. The search was for the whole molecule, and didn't look for its reactions, whose products may lie much lower. Whichever whole structure was lowest was relaxed further, with a tolerance of 0.005 eV/Å, and 1 that then reacted was dropped, with any similar ones. Starts were put in contact, so a barrier may lie between the gas and a structure here.", "known_errors": "Against 21 measured energies of atoms, CH₃, CO and NO on late transition metals, most at a higher coverage than ours, r²SCAN+rVV10 failed our check. It missed them by 0.55 eV on average (23% of their mean), always binding too strongly, and changes between like cases by 0.14 eV (38%). The other methods' errors in the energies were 20% in rev-vdW-DF2, 8% in vdW-DF2 and 8% in RPBE. For CO and NO alone r²SCAN+rVV10's error was 51%, and it put CO on another site on 4 of 5 metals where it is measured on top. Against the RPA on its own structures, on Cu, Ru, Mo and TiN, r²SCAN+rVV10 bound molecules more strongly by 0.42 eV on average (44%, in 38 cases), and atoms and radicals by 0.45 eV (12%, in 17). rev-vdW-DF2 did so by 21% and 13%. In 70 random cases, two searches that were at least as thorough as this one differed by over 0.05 eV in five (by up to 1.2 eV, or about 50%), and in a sixth only one of them found a minimum with the molecule whole. So a lower structure is missed in a few per cent or more. In 25 cases, 1.3 to 2 times the area moved the energy by 0.02 eV on average (1%), and 0.19 at most. On ten metallic faces two more held layers moved CO's and O's energies by 0.06 eV on average (2%), and by 0.13 at most.", "outcome": "Each start reacted when DFT relaxed it, or ended in or near a structure that reacted when it was relaxed further, so there is no value for the whole adsorbate. The rest is for the lowest product of those starts or of the same at other sites, which needn't be the lowest that there is.", "energy_of_that_product_eV": {"r²SCAN+rVV10": -13.08, "rev-vdW-DF2": -12.15, "vdW-DF2": -11.7}, "agreement": "The 3 functionals agree on the sign. They span 1.38 eV, or 11% of r²SCAN+rVV10's value.", "in_r²SCAN+rVV10": {"geometry": {"about": "A bond here is a distance within 0.4 Å of the sum of two covalent radii, or 0.3 Å with H.", "binding": "It is split into 3 × O (bonded to the surface's Re). Within the adsorbate 2 O–O bonds opened.", "bonds_to_the_surface": {"adsorbate O (which had bonds to 2 O) to surface Re": {"ang": [2.0, 2.03, 2.04], "bond_index_ICOBI": [0.55, 0.49, 0.48]}, "adsorbate O (which had bonds to 1 O) to surface Re": {"ang": [2.0, 2.0, 2.03, 2.03, 2.03, 2.04], "bond_index_ICOBI": [0.55, 0.54, 0.49, 0.49, 0.48, 0.48]}}, "height_of_its_lowest_O_over_the_outermost_Re_ang": 1.23, "largest_move_in_the_slab_but_for_H_ang": {"Re": 0.13}, "shortest_distance_to_its_periodic_images_ang": 8.15}, "rVV10's_term_within_the_whole_eV": -0.36, "bader_charges_e": {"net_on_the_adsorbate's_atoms": -3.11, "at_its_closest_bonds_before_and_after": {"adsorbate O (which had bonds to 1 O)": [-0.12, -1.03], "adsorbate O (which had bonds to 2 O)": [0.23, -1.03], "surface Re": [-0.08, 0.28]}}, "dipole_of_the_free_adsorbate_debye": 0.65, "work_function_clean_and_covered_eV": [5.11, 5.27], "d_band_centre_of_the_clean_site_from_the_fermi_level_eV": {"Re": -0.39}, "other_relaxed_structures": [{"binding": "It is split into O2 (bonded to the surface's Re) and O (bonded to the surface's Re). Within the adsorbate 1 O–O bond opened.", "energy_from_the_same_zero_eV": -5.41}], "structure": {"about": "In Å, from the slab's nearest atom, with z along the outward normal.", "cell_ang": [[11.006, 0.0, 0.0], [-5.503, 9.532, 0.0], [0.0, 0.0, 24.0]], "adsorbate": ["O -1.43 -4.06 1.21", "O 0.00 -1.59 1.21", "O 1.42 -4.06 1.21"], "nearest_atoms_of_the_slab": ["Re 0.00 0.00 0.00", "Re -2.81 -4.86 0.00", "Re 2.81 -4.86 0.00", "Re 0.00 -4.93 0.05", "Re 1.46 -2.40 0.05", "Re -1.46 -2.40 0.05", "Re 1.37 -4.03 -2.07", "Re -1.38 -4.03 -2.07", "Re 0.00 -1.65 -2.07", "Re -2.77 -0.05 -0.04", "Re -4.15 -2.44 -0.04", "Re 2.77 -0.05 -0.04", "Re -1.38 -7.24 -0.04", "Re 1.38 -7.24 -0.04", "Re 4.15 -2.43 -0.04"]}}, "as_the_other_functionals_relaxed_it": {"rev-vdW-DF2": {"lattice_longer_by_percent": 0.5, "bond_from_its_O_to_Re_ang": 2.0}, "vdW-DF2": {"lattice_longer_by_percent": 3.0, "bond_from_its_O_to_Re_ang": 2.05}}, "orbital_levels_from_the_vacuum_eV": {"about": "An empty level within 1.2 eV of the vacuum is left out.", "r²SCAN+rVV10": {"free_adsorbate": {"highest_filled": -8.2, "lowest_empty": -6.0}}}, "runs_below": "They are those on the slab with its adsorbate, and any that ran out of memory. The references' had like inputs, and are left out with their warnings. The first steps were stopped after six on purpose, which the DFT code can call a failure.", "run_times": ["relaxations with a learned potential, and not DFT (67 atoms): 27 s on one shared H100.", "search for poses with the learned potential PET-MAD-S 1.6.0 and D3 (67 atoms): 497 s on 16 vCPUs (AMD EPYC).", "r²SCAN+rVV10 first steps from several poses in the DFT code, 2 runs (67 atoms): 205 to 614 s each on 8 vCPUs (AMD EPYC, Intel Xeon).", "r²SCAN+rVV10 relaxation, 4 runs (67 atoms): 90 to 685 s each on 8 vCPUs (AMD EPYC, Intel Xeon).", "r²SCAN+rVV10 forces at displaced structures, for vibrations, in the DFT code (67 atoms): 1,071 s on 8 vCPUs (Intel Xeon).", "r²SCAN+rVV10 single point, 4 runs (67 atoms): 229 to 820 s each on 8 vCPUs (AMD EPYC, Intel Xeon).", "rev-vdW-DF2 relaxation (67 atoms): 225 s on 8 vCPUs (Intel Xeon).", "rev-vdW-DF2 single point (67 atoms): 230 s on 8 vCPUs (Intel Xeon).", "vdW-DF2 relaxation (67 atoms): 306 s on 8 vCPUs (Intel Xeon).", "vdW-DF2 single point (67 atoms): 261 s on 8 vCPUs (Intel Xeon)."]}